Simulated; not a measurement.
{"formula": "Mg2SiSe4", "space_group": "Pnma", "property": "surface energy and band edges", "of": {"face": "(0 1 1)", "termination": "half a plane of MgSe2, with Mg at 1.19 Å beneath it as cut"}, "method": {"name": "r²SCAN on a slab, with HSE06 for the band edges that are marked so", "program": "dft", "known_error": "In our tests on ten faces, ionisation energies were on average 0.4 eV off in HSE06 and 0.8 in r²SCAN, and up to 1.1 and 1.7 too low (MgO), and seven faces' affinities 0.3 and 0.4 eV off on average, and up to 0.9 and 1.2; the surface energy is untested."}, "notes": ["The band edges are the crystal's own, and leave out the face's states in the gap.", "The cut leaves half of one plane on each side, and a face that ends in a whole plane can have very different values.", "The cut breaks 8.9 Mg–Se (2.69 to 2.76 Å) and 1.5 Si–Se (2.25 Å) bonds per nm², for the two new faces together.", "The slab is bare and stoichiometric. A learned potential (PET-OMat) chose its cut and starting positions, from which r²SCAN relaxed it, with its middle held. A reconstruction may have been missed.", "The remaining notes are on the crystal's structure and ground state.", "The gap in r²SCAN is typically 20 to 30% too narrow, by our tests."], "values": {"surface_energy_J_per_m2": 0.55, "ionisation_energy_eV": 6.28, "electron_affinity_eV": 3.66, "ionisation_energy_hse06_eV": 6.6, "electron_affinity_hse06_eV": 3.53, "gap_at_face_eV": 1.87, "filled_surface_states_above_valence_top_eV": 0.15, "empty_surface_states_below_conduction_bottom_eV": 0.6, "tensile_surface_stress_averaged_over_directions_N_per_m": 0.0, "outer_atoms_move_out_from_slab_middle_A": {"Se": {"least": 0.19, "greatest": 0.35}, "Mg": -0.28}}, "structure": {"cell": {"a": 13.405, "b": 7.831, "c": 6.254}, "sites": [["Mg", "4a", 0, 0, 0], ["Mg", "4c", 0.2318, 0.25, 0.4939], ["Si", "4c", 0.4111, 0.25, 0.9045], ["Se", "4c", 0.0677, 0.25, 0.7431], ["Se", "4c", 0.4076, 0.25, 0.2646], ["Se", "8d", 0.1673, 0.5212, 0.2491]], "relaxed_in": "r²SCAN", "starting_structure": "a calculated one from the Materials Project", "slab": {"atoms": 140, "thickness_A": 24.4, "surface_cell": {"a": 10.02, "b": 13.4, "gamma": 90.0}}}, "ground_state": {"method": "r²SCAN", "program": "dft", "energy_above_hull_meV_per_atom": 0, "magnetic_order": "none"}, "run_times": {"this_property": ["The learned potential PET-OMat, first guess at the structure, which DFT may not use (28 atoms): 10 s on 4 vCPUs (AMD EPYC).", "The learned potential PET-OMat, screening and relaxations of candidate slabs, 4 runs (at most 128 atoms): from 98 s (1 face) to 7.4 min (13 faces) on 16 vCPUs (AMD EPYC), summing to 13 min.", "r²SCAN relaxation in a fixed cell, 6 runs (cell with vacuum): from 19 s (28 atoms, 9 k-points, 4 steps) to 4.6 min (168 atoms, 4 k-points, 6 steps) on 16 vCPUs (AMD EPYC), summing to 12 min.", "r²SCAN single point, 6 runs (28 atoms): from 26 s (20 k-points) to 47 s (12 k-points, cell with vacuum) on 4 vCPUs (AMD EPYC), summing to 3.5 min.", "r²SCAN single point, 12 runs: from 28 s (84 atoms, 2 k-points, cell with vacuum) to 10 min (140 atoms, 24 k-points, cell with vacuum) on 16 vCPUs (AMD EPYC), summing to 34 min.", "r²SCAN single point with band energies, 3 runs (cell with vacuum): from 78 s (56 atoms, 12 k-points, bands at 16 k-points) to 7.6 min (168 atoms, 4 k-points, bands at 14 k-points) on 16 vCPUs (AMD EPYC), summing to 16 min.", "r²SCAN single point with band energies (28 atoms, 18 k-points, bands at 1 k-point): 23 s on 4 vCPUs (AMD EPYC).", "HSE06 single point (28 atoms, 18 k-points): 25 s on 32 vCPUs (AMD EPYC).", "HSE06 single point, 3 runs (cell with vacuum): from 35 s (28 atoms, 4 k-points) to 2.6 min (112 atoms, 1 k-point) on 16 vCPUs (AMD EPYC), summing to 5.6 min.", "Together these used 22 vCPU-hours.", "These runs were for 5 cuts of its faces together."]}}